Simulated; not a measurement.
{"formula": "MnF3", "space_group": "P-1", "property": "magnetic ordering temperature, exchange couplings and magnons", "method": {"name": "r²SCAN+U (U = 1.7 eV on Mn) fit to collinear orders' energies, with a classical Monte Carlo", "program": "The DFT code and UppASD 6.0.2", "known_error": "On oxides and fluorides with a U it was mostly too low, and came within a quarter of the measured ordering temperature for 7 of 9 in our first test but only 1 of 11 in a second, where it gave 0.1 to 2 times the measured one, and it was far too high for a ferromagnetic iodide."}, "notes": ["The couplings are from the energies of collinear orders, with the relaxed crystal held. 23 runs were made, in cells of up to 32 atoms. The k-meshes have 48 to 96 points.", "The Curie–Weiss temperature is much rougher than an ordering temperature, and can have the wrong sign where couplings compete.", "A coupling's neighbours are the number of such pairs that an atom of its first site has, on average.", "With the same couplings, quantum spins S would have mean-field and Curie–Weiss temperatures (S + 1)/S times as large as these classical ones.", "With a U the couplings and magnons may still be too strong. Classical spins order too low, which can hide that in the temperature.", "An element's sites are numbered as they come in the structure.", "The remaining notes are on the crystal's structure and ground state.", "In our tests on five chlorides and bromides, the gap in r²SCAN with a U was up to 1.5 eV too narrow. We have tested no fluoride, whose gap may be several eV too narrow.", "r²SCAN+U can choose the wrong magnetic order, or give one to a crystal that really has none.", "With a U, an order of the d orbitals can distort a crystal far more than it really does."], "caution": "Some of these results are doubtful; see the notes after them.", "values": {"curie_temperature_K": 180, "mean_field_temperature_K": 263, "curie_weiss_temperature_K": 263, "model_keeps_the_order": true, "magnon_bandwidth_meV": 68, "spin_wave_stiffness_meV_Å2": 70, "exchange_stiffness_pJ_per_m": 2.2, "mean_spins_with_what_they_induce_μB": {"Mn4": 4.0, "Mn3": 4.0, "Mn2": 4.0, "Mn1": 4.0}, "chief_couplings": [{"pair": "Mn4–Mn2", "distance_Å": 3.69, "neighbours": 2, "J_meV": 6.3}, {"pair": "Mn4–Mn2", "distance_Å": 3.73, "neighbours": 2, "J_meV": 10.2}, {"pair": "Mn3–Mn1", "distance_Å": 3.69, "neighbours": 2, "J_meV": 5.9}, {"pair": "Mn3–Mn1", "distance_Å": 3.73, "neighbours": 2, "J_meV": 10.9}, {"pair": "Mn4–Mn3", "distance_Å": 3.78, "neighbours": 2, "J_meV": 17.1}, {"pair": "Mn2–Mn1", "distance_Å": 3.78, "neighbours": 2, "J_meV": 17.3}, {"pair": "Mn3–Mn3", "distance_Å": 5.14, "neighbours": 2, "J_meV": -1.6}, {"pair": "Mn2–Mn2", "distance_Å": 5.14, "neighbours": 2, "J_meV": -1.6}, {"pair": "Mn4–Mn1", "distance_Å": 5.23, "neighbours": 2, "J_meV": 2.4}, {"pair": "Mn4–Mn1", "distance_Å": 5.23, "neighbours": 2, "J_meV": 0.41}, {"pair": "Mn4–Mn1", "distance_Å": 5.34, "neighbours": 2, "J_meV": -2.2}, {"pair": "Mn3–Mn2", "distance_Å": 5.24, "neighbours": 2, "J_meV": 0.6}, {"pair": "Mn3–Mn2", "distance_Å": 5.34, "neighbours": 2, "J_meV": 0.7}]}, "measured": ["Measured on MnF3 (C2/c): Curie-Weiss temperature 8 K (Curie-Weiss fit above about 50 K, magnetic susceptibility)."], "structure": {"cell": {"a": 5.145, "b": 5.341, "c": 7.57, "alpha": 89.69, "beta": 87.96, "gamma": 89.31}, "sites": [["Mn", "1a", 0, 0, 0], ["Mn", "1b", 0, 0, 0.5], ["Mn", "1e", 0.5, 0.5, 0], ["Mn", "1h", 0.5, 0.5, 0.5], ["F", "2i", 0.0953, 0.0168, 0.2665], ["F", "2i", 0.1845, 0.2884, 0.9551], ["F", "2i", 0.2059, 0.3135, 0.5476], ["F", "2i", 0.3017, 0.807, 0.9495], ["F", "2i", 0.309, 0.7956, 0.5465], ["F", "2i", 0.4047, 0.5213, 0.2332]], "relaxed_in": "r²SCAN+U (U = 1.7 eV on Mn)", "starting_structure": "a calculated one from the Materials Project"}, "ground_state": {"method": "r²SCAN+U", "program": "dft", "energy_above_hull_meV_per_atom": 0, "magnetic_order": "ferromagnetic"}, "notes_on_the_results": {"notes": ["They are fitted to E = −Σ J e·e over pairs of unit vectors, so a positive J favours parallel spins. There are 16 couplings, out to 5.3 Å, which take in those of longer bonds. Of the couplings, 3 are too small to tell from none, and taken as none. The fit has no separate term for 4 bonds within that reach, the shortest at 5.34 Å, so their couplings are either missing or taken in by others. The fit misses the energies by 0.31 meV per spin, where those energies span 68 meV per spin. With only 7 of the couplings it misses by 0.89, so the others may be standing in for something else, and the results are rough.", "All of one atom's couplings add up to: Mn4 +68.6, Mn3 +67.2, Mn2 +67.1, Mn1 +69.3 meV.", "In the model this order is stable against every small turn, so no spiral, canting or other order lies lower.", "The magnons are from linear spin-wave theory without anisotropy. Their stiffness is the geometric mean of three principal values that run from 36 to 130 meV Å².", "The remaining notes are on the crystal's structure and ground state.", "The crystal's relaxation moved far from the starting structure.", "The crystal's relaxation began in space group P2_1/m with 16 atoms in the primitive cell, and didn't keep that symmetry.", "The gap depends on the magnetic order: on the k-points of the final runs in r²SCAN+U, an order with opposed spins at +13.8 meV per Mn has a gap about 1.0 eV wider than the given order's."]}, "run_times": {"this_property": ["r²SCAN+U single point, 23 runs (spin-polarised): from 13 s (16 atoms, 96 k-points) to 86 s (32 atoms, 48 k-points) on 16 vCPUs (Intel Xeon), summing to 13 min.", "UppASD, classical Heisenberg Monte Carlo temperature scan with the model's ground state and spin waves (4 spins and 24 couplings per cell, supercells of some thousands of spins): 30 s on 16 vCPUs (AMD EPYC).", "Together these used 3.5 vCPU-hours."]}}